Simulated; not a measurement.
{"formula": "KLiSO4", "space_group": "P31c", "property": "relaxed structure and formation energy", "method": {"name": "r²SCAN", "program": "dft", "known_error": "On oxides and halides in our tests, it missed measured formation enthalpies by 0.07 eV per atom and volumes by 1% on average. Its competing phases and elements may have used any of our builds. Put on one zero, their energies agreed within 0.13 meV per atom in nine of ten, but about one magnetic run in fifty ended in another state."}, "notes": ["The hull is built from a list of measured and predicted phases of these elements, in the same method. Most of those were relaxed by a learned potential and then loosely by DFT, which in a few left the potential's cell as it was.", "A label such as O1 counts that element's sites, in the structure's order.", "The formation energy is relative to bcc K, bcc Li, orthorhombic S₈ and O₂ molecules.", "The gap in r²SCAN is typically 20 to 30% too narrow, by our tests."], "values": {"formation_energy_eV_per_atom": -2.053, "energy_above_hull_meV_per_atom": 0, "cohesive_energy_eV_per_atom": 4.45, "band_gap_eV": 6.11, "gap_is_direct": true, "least_direct_gap_eV": 6.11, "density_g_per_cm3": 2.4, "volume_Å3_per_atom": 14.06, "magnetic_order": "none", "dimensions_of_bonding": 3, "is_polar": true, "nearest_neighbours_Å": {"S–O": 1.48, "Li–O": 1.9, "K–O": 2.84}, "neighbours": {"K": "9 O (3 at 2.84, 3 at 2.93 and 3 at 2.96 Å)", "Li": "4 O (1 at 1.90 and 3 at 1.92 Å) [LiO₄ tetrahedron, angles 105 to 114°]", "S": "4 O at 1.48 Å", "O1": "1 S at 1.48 Å, 1 Li at 1.90 Å and 3 K at 2.96 Å", "O2": "1 S at 1.48 Å, 1 Li at 1.92 Å and 2 K at 2.84 and 2.93 Å"}, "shortest_distances_of_other_pairs_Å": {"K–Li": 3.37}, "lowest_mixture_of_other_formulas": [{"formula": "K2SO4", "space_group": "Pnma", "share_of_atoms": 0.5, "formation_energy_eV_per_atom": -2.047, "structure_is_from": "the Materials Project"}, {"formula": "Li2SO4", "space_group": "P2_1/c", "share_of_atoms": 0.5, "formation_energy_eV_per_atom": -2.043, "structure_is_from": "the Materials Project"}], "energy_above_that_mixture_meV_per_atom": -8}, "measured": ["Measured on LiKSO4 (P63): density 2.393 g/cm³ (293 K).", "Measured on LiKSO4 (P63): density 2.393 g/cm³.", "Measured on KLiSO4 (P63): volume 14.12 Å³/atom (diffraction)."], "structure": {"cell": {"a": 5.11, "c": 8.706}, "sites": [["K", "2a", 0, 0, 0], ["Li", "2b", "1/3", "2/3", 0.1872], ["S", "2b", "1/3", "2/3", 0.7983], ["O", "2b", "1/3", "2/3", 0.9684], ["O", "6c", 0.0574, 0.3946, 0.7432]], "relaxed_in": "r²SCAN", "before_relaxation": {"source": "a calculated one from the Materials Project", "space_group": "Cc", "cell": {"a": 5.198, "b": 9.07, "c": 8.803, "beta": 90.33}, "sites": [["K", "4a", 0, 0.0014, 0], ["Li", "4a", 0.0023, 0.3303, 0.1859], ["S", "4a", 0.003, 0.3348, 0.7961], ["O", "4a", 0.0223, 0.3274, 0.965], ["O", "4a", 0.1269, 0.4737, 0.7431], ["O", "4a", 0.1376, 0.2048, 0.7301], ["O", "4a", 0.2262, 0.1668, 0.2503]]}}, "notes_on_the_results": {"notes": ["DFT reaches this structure both by itself and after a learned potential has taken the relaxation's first steps. No distortion of lower symmetry was looked for, except any that an order of spins or orbitals brings, so the crystal may be unstable against one.", "The crystal's relaxation began in space group Cc with 14 atoms in the primitive cell, and ended within 0.03 Å of the higher symmetry of space group P31c.", "Through its 4 O, Li shares corners with 4 S. Through its 4 O, S shares corners with 4 Li. That count leaves out K.", "Another structure of this formula, a measured one (COD 1521953) in space group P6_3, is level with the crystal, and has nearly the same volume.", "The relaxed crystal is itself among the listed phases, one from the Materials Project, and the Materials Project or the COD lists a sample in that entry's space group, which needn't be the relaxed crystal's.", "No moments survive from a start with parallel spins.", "The band gap is direct, at Γ."]}, "run_times": {"relaxation_and_ground_state": ["The learned potential PET-MAD, first guess at the structure, which DFT may not use (14 atoms): 13 s on 4 vCPUs (AMD EPYC).", "r²SCAN single point, 2 runs (14 atoms, 48 k-points, spin-polarised): 30 to 32 s each on 4 vCPUs (Intel Xeon).", "r²SCAN relaxation, 2 runs (14 atoms): 14 s (32 k-points, 6 steps) and 38 s (48 k-points, 11 steps) on 4 vCPUs (Intel Xeon).", "r²SCAN relaxation (14 atoms, 180 k-points, 2 steps): 18 s on 16 vCPUs (Intel Xeon).", "r²SCAN single point with band energies (14 atoms, 48 k-points, bands at 78 k-points): 9 s on 16 vCPUs (AMD EPYC).", "r²SCAN single point with band energies (14 atoms, 48 k-points, bands at 5 k-points): 13 s on 4 vCPUs (Intel Xeon).", "Together these used 17 vCPU-minutes."]}}